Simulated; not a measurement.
{"formula": "La4NiS7", "space_group": "C2/m", "property": "relaxed structure and formation energy", "method": {"name": "r²SCAN", "program": "dft", "known_error": "On magnetic metals in our tests, it missed measured formation enthalpies by 0.08 eV per atom and volumes by 2% on average. Its competing phases and elements may have used any of our builds. Put on one zero, their energies agreed within 0.13 meV per atom in nine of ten, but about one magnetic run in fifty ended in another state."}, "notes": ["A learned potential took the relaxation's first steps, and DFT finished it. No distortion of lower symmetry was looked for, except any that an order of spins or orbitals brings, so the crystal may be unstable against one.", "The hull is built from a list of measured and predicted phases of these elements, in the same method. Most of those were relaxed by a learned potential and then loosely by DFT, which in a few left the potential's cell as it was.", "In our tests the cohesive energies of 22 transition metals missed by 0.4 eV per atom on average, and a compound carries its elements' errors in proportion.", "The states at the Fermi level are averaged over about 0.1 eV.", "A label such as La1 counts that element's sites, in the structure's order.", "Without a U, r²SCAN can turn an insulating sulfide or selenide with moments into a metal, as r²SCAN did GaV₄S₈ in our tests, though most such metals had no gap in HSE06 either.", "r²SCAN can give a metal moments that are too large, or that the real one lacks, and can choose the wrong order."], "caution": "Some of these results are doubtful; see the notes after them.", "structure": {"cell": {"a": 15.347, "b": 4.613, "c": 10.818, "beta": 129.41}, "sites": [["La", "4i", 0.2842, 0, 0.6781], ["La", "4i", 0.4116, 0, 0.2174], ["Ni", "2a", 0, 0, 0], ["S", "2b", 0, 0.5, 0], ["S", "4i", 0.0621, 0, 0.2497], ["S", "4i", 0.2219, 0, 0.8658], ["S", "4i", 0.3628, 0, 0.4547]], "relaxed_in": "r²SCAN", "before_relaxation": {"source": "a calculated one from the Open Quantum Materials Database", "space_group": "C2/m", "cell": {"a": 15.318, "b": 4.668, "c": 10.652, "beta": 130.19}, "sites": [["La", "4i", 0.2757, 0, 0.6725], ["La", "4i", 0.4148, 0, 0.2152], ["Ni", "2a", 0, 0, 0], ["S", "2b", 0, 0.5, 0], ["S", "4i", 0.0702, 0, 0.2589], ["S", "4i", 0.2142, 0, 0.8621], ["S", "4i", 0.3645, 0, 0.4496]]}}, "values": {"formation_energy_eV_per_atom": -2.073, "energy_above_hull_meV_per_atom": 106, "cohesive_energy_eV_per_atom": 5.49, "band_gap_eV": 0.0, "states_at_fermi_level_per_eV_per_atom": 0.1, "unenhanced_sommerfeld_coefficient_mJ_per_K2_per_mol_of_atoms": 0.23, "density_g_per_cm3": 4.71, "volume_Å3_per_atom": 24.66, "magnetic_order": "ferromagnetic", "kind_of_order_is_decided_in_this_method": false, "net_moment_μB_per_formula_unit": 0.5, "dimensions_of_bonding": 3, "is_polar": false, "nearest_neighbours_Å": {"Ni–S": 2.22, "La–S": 2.74}, "neighbours": {"La1 and La2": "8 S at 2.74 to 3.61 Å [LaS₈ cube]", "Ni": "4 S (2 at 2.22 and 2 at 2.31 Å) [NiS₄ square]", "S1": "2 Ni at 2.31 Å (180° apart) and 4 La (2 at 2.91 and 2 at 3.38 Å)", "S2": "1 Ni at 2.22 Å and 5 La (2 at 3.03, 2 at 3.12 and 1 at 3.61 Å)", "S3": "4 La (1 at 2.74, 2 at 2.83 and 1 at 2.98 Å)", "S4": "5 La at 2.89 to 3.32 Å"}, "shortest_distances_of_other_pairs_Å": {"La–Ni": 3.71}, "lowest_mixture_of_other_formulas": [{"formula": "La2S3", "space_group": "Pnma", "share_of_atoms": 0.833, "formation_energy_eV_per_atom": -2.517, "structure_is_from": "the Materials Project"}, {"formula": "NiS", "space_group": "P6_3/mmc", "share_of_atoms": 0.167, "formation_energy_eV_per_atom": -0.486}], "energy_above_that_mixture_meV_per_atom": 106}, "notes_on_the_results": {"notes": ["Another state ties with parallel spins, which are shown by convention.", "Through its 8 S, La1 shares faces with 3 La, edges with 7 La and 2 Ni, and corners with 4 La and 1 Ni. Through its 8 S, La2 shares a face with 1 La, edges with 10 La and 2 Ni, and corners with 4 La. Through its 4 S, Ni shares edges with 8 La, and corners with 2 La and 2 Ni (Ni–S–Ni 180°).", "The formation energy is relative to double hcp La, ferromagnetic fcc Ni and orthorhombic S₈.", "Another structure of this formula, one from the Materials Project in space group P6_3, lies 28 meV per atom above the crystal.", "The magnetic order is undecided, since the lowest states are too close to rank with confidence."]}, "run_times": {"relaxation_and_ground_state": ["The learned potential PET-OMat, first guess at the structure, which DFT may not use (12 atoms): 12 s on 4 vCPUs (AMD EPYC).", "r²SCAN single point, 2 runs (12 atoms): 14 s (120 k-points, light settings) and 16 s (40 k-points, spin-polarised) on 4 vCPUs (AMD EPYC).", "r²SCAN single point, 10 runs (spin-polarised): from 9 s (12 atoms, 120 k-points, light settings) to 44 s (24 atoms, 192 k-points) on 16 vCPUs (AMD EPYC), summing to 3.9 min.", "r²SCAN relaxation, 2 runs (12 atoms, spin-polarised): 30 s (144 k-points, 7 steps) and 46 s (375 k-points, 6 steps) on 16 vCPUs (AMD EPYC).", "r²SCAN single point with band energies (12 atoms, 384 k-points, bands at 228 k-points, spin-polarised): 48 s on 16 vCPUs (AMD EPYC).", "Together these used 98 vCPU-minutes."]}}